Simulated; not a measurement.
{"molecule": "CHF3", "what": "The cross section and rate for the ionisation of trifluoromethane by electrons, with its polarisability, in the gas", "formula": "CHF3", "about": "Each species is calculated as one molecule in vacuum, in its lowest form found. Molecules are chosen to fill series, and some have never been made.", "series": ["The ions of the trifluoromethyl compounds CF3X, in the gas", "The ions of MHF3, in the gas", "The ions of CF3X, in the gas", "The ions of CHX3, in the gas", "The ions of CH₄₋ₙFₙ, in the gas", "The ions of CHFₙ, in the gas"], "method": {"structure": "The lowest form found of the neutral, a singlet, from starts that the learned potential OrbMol-v2 proposed. It was relaxed in ωB97X-D3(BJ), in PySCF.", "cross_section": "The binary-encounter-Bethe (BEB) model of Kim and Rudd (Phys. Rev. A 50, 3954), a formula with no fitted constant, on the binding and kinetic energies of Hartree–Fock orbitals from PySCF 2.15.1. Those are in def2-TZVP. The level with the largest share (98%) of the orbital that ωB97X-D3(BJ)'s ion lacks is moved to ωB97M-V's vertical ionisation energy, as is any that lies above that, and the others keep Hartree–Fock's energies, which are often too deep. The rates depend strongly on those levels, so they're rougher than the peak. It's the total over all the ions that a collision gives, but leaves out excitation followed by autoionisation. Orbitals of like energies are listed together.", "on_G₀W₀'s_levels": "The same sum, on ωB97X-D3(BJ)'s orbitals in that basis, with their binding energies from PySCF's G₀W₀ (density-fitted, by analytic continuation), and with no level moved. Each estimates a band of the photoelectron spectrum, without spin–orbit coupling, though beyond about 20 eV a real band often breaks up into satellites. Levels that DFT puts deeper than 40 eV only keep DFT's energies, and are marked so. A level's make-up is Löwdin's, in the free atoms' orbitals.", "dipole_and_polarisability": "ωB97M-V without its VV10 term, in PySCF, with all electrons in x2c-TZVPPall and diffuse functions. The polarisability is the electronic part alone, from the dipole in small static fields."}, "checks_against_measurements": ["On 13 measured peak cross sections of main-group molecules (etchants, CO2 and halides of Si, Ga, Ge and Sn), BEB on Hartree–Fock's levels is off by a mean of 1.54 Å² (20.6%), and it misses the limits that were set beforehand (20% in values, 50% in their differences, and 85% of those with the right sign). Its mean signed error is -9.8%, and its largest is 3.71 Å². Its differences between related molecules are 38% off, and 10 of the 11 that are clearly not zero have the right sign. On those 13, BEB on G₀W₀'s levels is off by 22.7%, and misses the limits too. On 7 more (alcohols, oxides of nitrogen and C2H2), which are too few to judge, the two are off by 12.5% and 20.6%, or 16.1% and 19.5% with a rough value for SiMe4.", "The rates, and the cross sections away from the peak, aren't checked.", "On 240 measured photoelectron bands up to 20 eV, of 50 small closed-shell molecules with no metal (matched in order), G₀W₀ is off by a mean of 0.24 eV (1.6%) and at most 1.0 eV, which passes the limit of 3% that was set beforehand. On 58 measured first bands of closed shells, many with heavy atoms, G₀W₀ is off by a mean of 0.15 eV (1.3%) and at most 0.5 eV, which passes the limit of 3% that was set beforehand. Radicals' aren't checked.", "On 16 measured polarisabilities (of hydrides, halides, three metallocenes and OsO4), ωB97M-V is off by a mean of 0.31 Å³ (3.6%), which passes the limit of 6% that was set beforehand, as do its trends. Its mean signed error is -2.2%, and its largest is 0.93 Å³. Its differences between related molecules are 11% off, and 23 of the 23 that are clearly not zero have the right sign."], "doubts": ["Some of these results are doubtful; see the notes after them."], "vertical_ionisation_energy_eV": {"ωB97M-V": 14.55, "PBE0-D3(BJ)": 14.37, "r²SCAN-D4": 13.99, "B2GP-PLYP-D3(BJ)": 14.74, "CCSD(T)": 14.98}, "Hartree–Fock_orbitals_[binding_eV,kinetic_eV,electrons]": [[16.3, 68.5, 2, "moved to the ionisation energy"], [17.8, 94.5, 2], [18.2, 91.1, 4], [19.4, 85.3, 4], [22.5, 76.2, 4], [23.0, 59.0, 2], [27.0, 74.0, 2], [44.6, 105.2, 4], [47.1, 91.6, 2], [313.2, 436.4, 2], [716.8, 1013.4, 6]], "BEB_cross_section_Å²": {"15 eV": 0.0145, "20 eV": 0.297, "30 eV": 1.59, "50 eV": 3.32, "70 eV": 4.15, "100 eV": 4.6, "200 eV": 4.37, "500 eV": 2.96, "1000 eV": 1.91}, "its_peak": {"eV": 124, "Å²": 4.66}, "BEB_rate_coefficient_for_Maxwellian_electrons_m³_per_s": {"kT = 2 eV": {"value": 5.8e-18, "with_the_methods'_highest_and_lowest_ionisation_energies": [4.9e-18, 7.5e-18]}, "kT = 3 eV": {"value": 1.1e-16, "with_the_methods'_highest_and_lowest_ionisation_energies": [1e-16, 1.3e-16]}, "kT = 5 eV": {"value": 1.6e-15, "with_the_methods'_highest_and_lowest_ionisation_energies": [1.5e-15, 1.7e-15]}, "kT = 10 eV": {"value": 1.5e-14, "with_the_methods'_highest_and_lowest_ionisation_energies": [1.5e-14, 1.6e-14]}}, "on_G₀W₀'s_levels": {"G₀W₀_levels_[binding_eV,kinetic_eV,electrons,make-up]": [[15.0, 73.8, 2, "68% F 2p, 21% H 1s"], [15.6, 96.5, 2, "100% F 2p"], [16.2, 92.1, 4, "99% F 2p"], [17.3, 85.8, 4, "99% F 2p"], [20.6, 78.1, 4, "76% F 2p"], [21.1, 55.7, 2, "49% F 2p, 33% C 2p"], [24.5, 76.4, 2, "45% F 2p, 21% C 2s"], [39.0, 105.6, 4, "82% F 2s"], [41.4, 90.0, 2, "69% F 2s, 20% C 2s"], [286.5, 435.9, 2, "100% C 1s", "DFT's"], [674.9, 1012.8, 6, "100% F 1s", "DFT's"]], "BEB_cross_section_Å²": {"20 eV": 0.521, "30 eV": 2.12, "50 eV": 4.03, "70 eV": 4.89, "100 eV": 5.33, "200 eV": 4.98, "500 eV": 3.33, "1000 eV": 2.13}, "its_peak": {"eV": 118, "Å²": 5.38}, "BEB_rate_coefficient_for_Maxwellian_electrons_m³_per_s": {"kT = 2 eV": 8.8e-18, "kT = 3 eV": 1.7e-16, "kT = 5 eV": 2.2e-15, "kT = 10 eV": 2e-14}, "agreement": "Its first level, at 15.01 eV, is 3% above ωB97M-V's vertical ionisation energy. Its peak is 15% above that on Hartree–Fock's levels, and its rate at kT = 3 eV is 51% above theirs."}, "in_ωB97M-V": {"dipole_moment_D": 1.62, "mean_polarisability_Å³": 2.8}, "atoms_in_ωB97X-D3(BJ)_Å": "C 0.000 0.000 0.000; H 0.801 -0.593 -0.446; F 0.369 1.282 0.103; F -0.295 -0.456 1.223; F -1.104 -0.063 -0.754", "notes_on_the_results": {"doubts": ["ωB97M-V is 0.43 eV from CCSD(T) for the vertical ionisation energy, so the main value is unsure."]}, "run_times": ["ωB97X-D3(BJ) relaxations of a neutral species, with its vibrations, and its single points in four functionals and with spin–orbit coupling, and its ions at that structure, its Hartree–Fock orbitals and its dipole in small fields, in PySCF (5 atoms): 116 s on 4 vCPUs (AMD EPYC).", "ωB97X-D3(BJ) single points of a neutral and its cation, with the neutral's Hartree–Fock orbitals and G0W0 levels, in PySCF (5 atoms): 18 s on 4 vCPUs (AMD EPYC)."]}